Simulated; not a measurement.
{"formula": "RbCuMnS2", "space_group": "I-4m2", "property": "magnetocrystalline anisotropy and orbital moments", "method": {"name": "r²SCAN with spin–orbit coupling, in the projected form, by second variation", "program": "dft", "known_error": "On insulators with first-row d³ or high-spin d⁵ ions in our tests, it missed the measured anisotropy by up to 0.35 meV per magnetic atom. On eight of those in the DFT code, second variation missed by up to 0.13 meV, which was half of that crystal's measured value, and gave the wrong sign for one with a tiny anisotropy. r²SCAN has no unique form for spins that can tilt. On 60 random magnets with small cells, in the DFT code but with older PAW data and coarser k-meshes, the spin–orbit part in its multicollinear form, which we trust less, differed from the projected form's by a median of 21%, and had the other sign for 6. In the projected form, second variation came within 10% of self-consistent runs for 56 of the 58 of those that had both."}, "notes": ["In the calculated order, spins are opposed in all of the Mn–Mn pairs at 3.96 Å and in none at 5.60 Å. The real crystal's pattern can be another.", "The anisotropy is for 0 K, and includes the dipolar energy. We haven't tested the orbital moments against measurements.", "The remaining notes are on the crystal's structure and ground state.", "r²SCAN can choose the wrong magnetic order, or give one to a crystal that really has none."], "caution": "Some of these results are doubtful; see the notes after them.", "values": {"anisotropy_constant_MJ_per_m3": -0.12, "anisotropy_energy_meV_per_magnetic_atom": -0.081, "easy_plane_at_right_angles_to": "c", "direction_is_clear_of_the_known_error": false, "orbital_moments_μB": {"spins along c": {"Mn": 0.005}, "spins along [110]": {"Mn": 0.007}}}, "structure": {"cell": {"a": 3.961, "c": 13.666}, "sites": [["Rb", "2a", 0, 0, 0], ["Cu", "2c", 0, 0.5, 0.25], ["Mn", "2d", 0, 0.5, 0.75], ["S", "4e", 0, 0, 0.3491]], "relaxed_in": "r²SCAN", "starting_structure": "a calculated one from the Materials Project"}, "ground_state": {"method": "r²SCAN", "program": "dft", "energy_above_hull_meV_per_atom": 0, "magnetic_order": "antiferromagnetic"}, "notes_on_the_results": {"notes": ["Spin–orbit coupling is added to the collinear state by second variation. In r²SCAN the spin moments within atomic spheres are Mn ±3.98 μB. Without spin–orbit coupling, and on a rough k-mesh, the gap is about 2.1 eV.", "The spins come out lying in the plane at right angles to c. Along c they cost 0.081 meV per magnetic atom more, so K = −0.120 MJ/m³. In our tests on insulators semilocal functionals have missed by as much as this K, so which direction is easiest is in some doubt. The order has less symmetry than the crystal, and this is for the domain whose spins are reversed by the shortest step along [1 −1 1] and kept by that along [111].", "In meV per magnetic atom, the energy along [110] less that along c is made of −0.108 from spin–orbit coupling in second variation and +0.027 from the dipolar fields between the atoms (without a sample's shape). Half the change in each element's spin–orbit energy is Rb +0.001, Cu −0.071, Mn −0.058, S +0.020. That splits what two elements cause together equally between them, and would add up to the first part if second order were exact.", "Orbital moments are means over a site's atoms, projected on orthogonalised (Löwdin) atomic orbitals, in second variation, and positive where parallel to the atom's spin.", "The dipolar part is summed over the spin density of the run without spin–orbit coupling. It leaves out each atom's field on itself, taking an atom to be all the points that lie nearest to it. With touching spheres as the atoms, it would be +0.030 meV per magnetic atom, in place of +0.027.", "In its projected form, r²SCAN sees the spin density only along the direction that is being tested, so a tilt of the spins away from that direction has no exchange field.", "The finest k-mesh has 384 points, with a smearing of 0.05 eV. The directions are compared by their free energies at that smearing. The PAW data and the cutoff, of 528 eV, are the defaults of the DFT code.", "The remaining notes are on the crystal's structure and ground state.", "Without a U, the gap in r²SCAN of a compound with moments on an open d shell can be several times too narrow."]}, "run_times": {"this_property": ["r²SCAN single point (10 atoms, 48 k-points, spin-polarised): 28 s on 4 vCPUs (Intel Xeon).", "NumPy and SciPy, dipolar sum over the spin density: 11 s on 4 vCPUs (Intel Xeon).", "r²SCAN single point with force-theorem magnetic anisotropy, continued from the converged state, 2 runs (10 atoms, 48 k-points, spin-polarised): 86 s and 3.6 min (384-point k-mesh for the non-self-consistent bands) on 4 vCPUs (Intel Xeon).", "Together these used 23 vCPU-minutes."]}}